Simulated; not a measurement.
{"property": "migration barrier, by several methods", "host": "SiC", "host_structure": "3C", "defect": "interstitial Mo", "charge": 0, "unpaired_electrons": 0, "definition": "The highest point of the lowest path that was found on which the guest can travel without end in at least one direction, counted from the defect's lowest form (a form is a relaxed local minimum), at a fixed charge and spin. As for diffusion in equilibrium, the path needn't pass through that form, though a guest that starts there has to get out of it first. The guest may take a host atom's site while that atom stays beside it (within 3.3 Å for the lowest form, unless the path has a lower one, and about 4.7 Å on the way, or 0.3 Å more in the larger cell). It leaves out the energy to form the defect, and any trapping at others. That path is r²SCAN's, for travel in all three dimensions. A rough first look in r²SCAN tried the charges +4, +3, +2, +1 and 0. This one was taken as the lowest of those over part of the gap. It needn't be the stable one at a given Fermi level.", "in_every_method": "The structures are r²SCAN's, in fixed supercells on the host's r²SCAN lattice, and the other methods' values are at those. A method shares the doubts of those that it builds on. There is no zero-point, thermal or spin–orbit term, and the two functionals have no added dispersion term. The values are for supercells with no spin polarisation, and a state with opposite moments on two parts of the defect can be lower.", "check_against_measurements": "Only the two functionals were set against measurements of anything like this defect. The search can miss a lower form or path, which no later method would mend, and a measured barrier can include trapping or be along a harder direction.", "methods": [{"method": "r²SCAN", "program": "dft", "how": "Plane-wave PAW DFT, on the host's r²SCAN lattice, with the supercell fixed and all atoms free. Forms were relaxed from many starts and joined by climbing-image elastic bands, in r²SCAN at 420 eV, in 128 sites with one mean-value k-point. The search then went on from its low forms and hops in 250 sites with one mean-value k-point. In all it took 76 relaxations and 48 bands in r²SCAN. r²SCAN's barrier is from single points on the deciding structures, at 520 eV with 2×2×2 k-points. Those runs were made earlier, and aren't among the times below.", "known_error": "It missed 10 loosely measured barriers of interstitials, most in nitrides, by 0.43 eV on average (at worst 1.15 too low).", "barrier_eV": 2.35}, {"method": "HSE06", "program": "dft", "how": "r²SCAN's value, plus the change from r²SCAN to HSE06 in self-consistent single points, in 128 sites at 520 eV with one mean-value k-point.", "known_error": "With its own structures it did about as well as r²SCAN on those.", "barrier_eV": 2.74}, {"method": "RPA+ on r²SCAN's orbitals", "program": "dft", "how": "r²SCAN's value, plus the change from r²SCAN to exact exchange with random-phase correlation and a local short-range correction, evaluated once on r²SCAN's orbitals. That is for the whole cell of 128 sites at 500 eV, without the cores' correlation, at the one k-point (½, ½, 0).", "known_error": "It wasn't checked on this sort of defect, and was no nearer than r²SCAN to other guests' measured barriers. Another k-point moved its change by up to 0.24 eV in a test with a small gap, and by 0.03 or less in four others.", "barrier_eV": 2.64, "each_run_with_its_scf": ["22.1 minutes on 32 vCPUs, with 24 GiB", "26.6 minutes on 32 vCPUs, with 24 GiB"]}, {"method": "RPA+ on HSE06's orbitals", "program": "dft", "how": "HSE06's value, plus the change from HSE06 to exact exchange with random-phase correlation and a local short-range correction, evaluated once on HSE06's orbitals. That is for the whole cell of 128 sites at 500 eV, without the cores' correlation, at the one k-point (½, ½, 0).", "known_error": "It wasn't checked on this sort of defect, and was no nearer than r²SCAN to other guests' measured barriers. Other k-points moved its change by up to 0.05 eV in five hops in Si and Ge.", "barrier_eV": 2.67, "each_run_with_its_scf": ["27.8 minutes on 32 vCPUs, with 38 GiB", "27.7 minutes on 32 vCPUs, with 38 GiB"]}, {"method": "CCSD(T) embedded in RPA+", "program": "dft", "how": "The value in RPA+ on HSE06's orbitals, plus the change when coupled cluster with singles, doubles and perturbative triples replaces it for 70 electrons on and around 1 Mo, 4 Si and 7 C, in the same cell and at the same k-point. It keeps about 8 to 11 virtual natural orbitals for each occupied one, with an MP2 correction for more. The rest of the crystal stays in RPA+.", "known_error": "It wasn't checked on this sort of defect, and was no nearer than r²SCAN to other guests' measured barriers. A larger region or more virtual orbitals moved it by up to 0.03 eV in five simple closed-shell hops.", "barrier_eV": 2.69, "each_run_with_its_scf_and_rpa": ["81.8 minutes on 60 vCPUs, with 56 GiB", "76.0 minutes on 60 vCPUs, with 52 GiB"]}], "warnings_in_those_runs": {"correlation_precision": "With these settings, the correlated method runs partly below double precision."}, "structures": {"about": "r²SCAN's places in the smaller cell, in Å, of the atoms near the change, at the minimum and then at the saddle, where like atoms are paired by nearness. The saddle needn't lie beside the minimum, so the arrows needn't show a single hop, and an atom's periodic image may be nearer to the guest than the place that is shown. A star marks CCSD(T)'s region.", "unit_cell_ang": [[4.356, 0.0, 0.0], [0.0, 4.356, 0.0], [0.0, 0.0, 4.356]], "supercell_ang": [[0.0, 8.713, 8.713], [8.713, 0.0, 8.713], [8.713, 8.713, 0.0]], "atoms": ["Mo* 0.00 0.00 0.00 → 0.54 -0.49 -0.54", "Si* 1.22 -1.24 -1.22 → 1.20 -2.37 -1.20", "C* 2.25 -2.25 -2.25 → 2.43 -2.49 -2.43", "C* 0.00 -2.28 0.00 → -0.17 -2.42 0.17", "C* -0.01 0.00 -2.27 → -0.17 0.17 -2.31", "C* 2.27 0.00 0.01 → 2.30 0.18 0.18", "Si* -1.22 -1.24 1.22 → -1.12 -1.07 1.12", "Si* 1.24 1.22 1.24 → 1.12 1.20 1.20", "Si* -1.24 1.22 -1.24 → -1.19 1.20 -1.13", "C* 0.00 2.27 0.00 → 0.00 2.20 0.00", "C* -2.27 0.00 -0.01 → -2.22 0.02 -0.01", "C* 0.01 0.00 2.27 → 0.02 0.02 2.23", "Si 3.29 -3.29 -1.08 → 3.42 -3.35 -1.13", "Si 1.08 -3.29 -3.29 → 1.13 -3.35 -3.42", "C 0.00 -4.37 -2.19 → 0.03 -4.32 -2.17", "C 2.19 -4.37 0.00 → 2.17 -4.32 -0.03", "Si -1.10 -3.28 -1.10 → -1.20 -3.32 -1.07", "Si 1.10 -3.28 1.10 → 1.07 -3.32 1.19", "Si 3.29 -1.08 -3.29 → 3.29 -1.10 -3.29", "Si 1.09 -5.45 -1.09 → 1.09 -5.47 -1.09", "Si 3.28 -1.10 1.10 → 3.26 -1.08 1.09", "Si -1.10 -1.10 -3.28 → -1.09 -1.09 -3.26", "Si 3.28 1.10 -1.09 → 3.27 1.10 -1.07", "Si 1.09 1.10 -3.28 → 1.07 1.10 -3.27"]}, "run_times": ["r²SCAN single point, in the DFT code, 2 runs (129 atoms): 11 to 12 s each on 16 vCPUs (AMD EPYC).", "HSE06 single point, in the DFT code, 2 runs (129 atoms): 58 to 67 s each on 16 vCPUs (AMD EPYC).", "RPA+ single point on r²SCAN's orbitals, in the DFT code, 2 runs (129 atoms): 1,329 to 1,601 s each on 32 vCPUs (AMD EPYC).", "RPA+ single point on HSE06's orbitals, in the DFT code, 2 runs (129 atoms): 1,664 to 1,668 s each on 32 vCPUs (AMD EPYC).", "CCSD(T) within RPA+ single point on HSE06's orbitals, in the DFT code, with no result, 2 runs (129 atoms): 2,586 to 3,142 s each on 32 vCPUs (AMD EPYC).", "CCSD(T) within RPA+ single point on HSE06's orbitals, in the DFT code, 2 runs (129 atoms): 4,563 to 4,909 s each on 60 vCPUs (Intel Xeon)."]}